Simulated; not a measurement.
{"formula": "K2Cu2HfTe4", "space_group": "C222", "property": "orbital make-up of the electronic states", "method": {"name": "r²SCAN+rVV10, with Löwdin's projections of the states", "program": "our DFT code", "known_error": "In our tests on 61 crystals, our DFT code and VASP agreed within 0.05 eV on a centre and 1 point on a share nine times in ten, but another choice of orbitals often changes a share by 10 to 60% of itself, and typically moves a centre by 0.1 eV, or by 0.3 for an early metal's d and 0.7 for a metal's p."}, "notes": ["Our DFT code projects the states on free atoms' orbitals, made orthogonal by Löwdin's method, and our own script averages over energy, so counts and shares are approximate.", "A shell's centre is the mean energy of the middle 80% of its filled states, over all its element's atoms, and its marks are the means around their 10% and 90% points. Its count includes its share of the bonds, so a formally empty shell has one too.", "Energies are from the valence-band top, and states are counted down to −12 eV, or −17 for K 3p, Hf 5d, Te 5s and Te 5p. A shell may have gaps between its marks, so its centre is a mean and needn't be a level. Weight in a distant band can pull a mark far out, and the centre too.", "The shares of the highest filled and the lowest empty state are means over any states that are degenerate with them. Those within 0.3 eV can differ, since a flatter band nearby can outweigh that state.", "The rest of the states lies in shells that aren't named, such as most elements' outer s, or in no orbital, as between the atoms. Most metals' empty p shells aren't projected on, so their neighbours' counts and shares take in part of that weight.", "These states are calculated without spin–orbit coupling, which would split Hf 5d and Te 5p.", "The remaining notes are on the crystal's structure and ground state.", "r²SCAN+rVV10 puts Cu's and Ag's filled d levels too high, so such a compound's gap is typically 0.6 to 1.1 eV too narrow, and can close."], "caution": "The crystal's structure or ground state is in some doubt; see the notes after the results.", "values": {"filled_shells": {"K 3p": {"electrons_per_atom": 6.0, "centre_eV": -14.57, "lower_mark_eV": -14.6, "upper_mark_eV": -14.5}, "Cu 3d": {"electrons_per_atom": 9.8, "centre_eV": -2.25, "lower_mark_eV": -3.3, "upper_mark_eV": -1.1}, "Hf 5d": {"electrons_per_atom": 3.1, "centre_eV": null, "lower_mark_eV": null, "upper_mark_eV": -0.8}, "Te 5s": {"electrons_per_atom": 1.8, "centre_eV": -11.04, "lower_mark_eV": -11.5, "upper_mark_eV": -8.5}, "Te 5p": {"electrons_per_atom": 4.7, "centre_eV": -2.58, "lower_mark_eV": -4.3, "upper_mark_eV": -0.7}}, "shares_within_0.3_eV_of_the_valence_band_top_percent": {"Te 5p": 70, "Cu 3d": 22, "Hf 5d": 5, "the rest": 3}, "shares_within_0.3_eV_of_the_conduction_band_bottom_percent": {"Hf 5d": 53, "Te 5p": 15, "Cu 3d": 2, "Te 5s": 2, "the rest": 29}, "shares_of_the_highest_filled_state_percent": {"Te 5p": 83, "Cu 3d": 15, "the rest": 2}, "shares_of_the_lowest_empty_state_percent": {"Hf 5d": 53, "Te 5p": 12, "Cu 3d": 1, "the rest": 33}}, "structure": {"cell": {"a": 6.094, "b": 14.404, "c": 6.093}, "sites": [["K", "4k", 0.25, 0.25, 0.2444], ["Cu", "2a", 0, 0, 0], ["Cu", "2c", 0.5, 0, 0.5], ["Hf", "2b", 0, 0.5, 0], ["Te", "8l", 0.241, 0.1064, 0.7408]], "relaxed_in": "r²SCAN+rVV10", "starting_structure": "a calculated one, made by putting other elements into a structure from the Materials Project or the Crystallography Open Database and relaxing it with the learned potential PET-OMat"}, "ground_state": {"method": "r²SCAN+rVV10", "program": "our DFT code", "energy_above_hull_meV_per_atom": 6, "magnetic_order": "none"}, "notes_on_the_results": {"notes": ["Part of Hf 5d lies far down, among the s bands, which pull its lower mark down to −7.6 eV, and can pull its centre too, which comes out at −2.50 eV, so neither is given as a value.", "The highest energy at which K 3p holds most of the states is −14.50 eV, and the next band begins 2.00 eV above that.", "The remaining notes are on the crystal's structure and ground state.", "The crystal lies 6 meV per atom above another structure of this formula, one from Alexandria in space group C2/m."]}, "run_times": {"this_property": ["Our DFT code, r²SCAN+rVV10 single point with density of states (9 atoms, 100 k-points, 900-point k-mesh for the density of states): 29 s on 16 vCPUs (AMD EPYC)."]}}